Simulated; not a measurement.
{"formula": "Rh2Ga5", "space_group": "C2/c", "property": "optical response and colour of a metal", "method": {"name": "r²SCAN", "program": "dft", "known_error": "In our tests on 21 metals, its reflectance near 633 nm missed the measured one by 4 percentage points in the median, but by 19 to 28 in copper, TiN and AuAl₂, and in an earlier test by 38 in VN."}, "notes": ["The spectrum is that of independent particles, without local fields or spin–orbit coupling. The free electrons' damping isn't calculated, but taken as 0.1 eV. The transitions between bands are smeared by 0.1 eV, and their lifetimes, which would smooth peaks and dips, are left out.", "A reflectance is a flat surface's at normal incidence, and the colour is that of its mirror reflection in daylight. They and ε are means over polarisations. The film is free-standing and has that mean ε, and the sunlight is AM1.5G. The sphere is far smaller than the wavelength, and a value for a range is a mean over photon energy.", "The lowest plasmon is taken as the first energy at which ε₁ rises through zero with an ε₂ under 2, or under 5 if that zero is sharp. The strongest peak of energy loss can lie far higher. Over 8 eV ε₁ often grazes zero, so the plasmon can be many eV wide, and another zero could have counted. Its energy hasn't been tested against measurement."], "caution": "The crystal's structure or ground state is in some doubt; see the notes after the results.", "values": {"unscreened_plasma_energy_of_free_electrons_eV": 3.08, "least_unscreened_plasma_energy_over_polarisations_eV": 2.45, "polarisation_of_plasmon_and_onset": "in the direction in which the crystal conducts best", "lowest_plasmon_eV": 15.93, "interband_onset_eV": null, "reflectance_percent": {"450 nm": 52, "550 nm": 54, "633 nm": 57, "650 nm": 57}, "permittivity_at_633_nm": {"ε1": 2.7, "ε2": 26}, "interband_ε2": {"0.5 eV": 22, "0.75 eV": 26, "1 eV": 24, "1.25 eV": 31, "1.5 eV": 34, "2 eV": 25, "3 eV": 19, "5 eV": 12}, "colour_CIELAB": {"L*": 79, "a*": 2, "b*": 2, "C*": 2}, "sunlight_absorbed_by_an_opaque_piece_percent": 44, "daylight_through_a_10_nm_film_percent": 20, "width_of_hyperbolic_range_eV": 0.0, "absorption_of_a_small_sphere_in_water_um2_per_um3": {"400 to 700 nm": 11, "700 to 1350 nm": 3.1}, "mean_interband_ε2_from_800_to_2500_nm": 27}, "structure": {"cell": {"a": 13.062, "b": 4.752, "c": 7.368, "beta": 103.77}, "sites": [["Rh", "8f", 0.1079, 0.1451, 0.0719], ["Ga", "4e", 0, 0.834, 0.25], ["Ga", "8f", 0.0798, 0.3484, 0.4207], ["Ga", "8f", 0.2297, 0.0698, 0.8465]], "relaxed_in": "r²SCAN", "starting_structure": "a calculated one from the Alexandria database"}, "ground_state": {"method": "r²SCAN", "program": "dft", "energy_above_hull_meV_per_atom": 12, "magnetic_order": "none"}, "notes_on_the_results": {"notes": ["The free electrons' plasma energy is 3.08 eV (4.0 along c, 2.6 along b and 2.5 perpendicular to the bc plane). The plasmon is given for light polarised in the direction in which the crystal conducts best. That polarisation's ε₁ first rises through zero at 0.60 eV, but with an ε₂ of 47 that is too damped to count as a plasmon. The lowest zero that is sharp, or has little loss, is the plasmon at 15.93 eV.", "Up to 8 eV, the mean ε₂ of the transitions between bands has a local peak of 34 at 1.5 eV. For light polarised in the direction in which the crystal conducts best, the ε₂ of the transitions between bands is already over 1 at 0.3 eV, the lowest energy that is looked at, so no onset is given. A clear window, in which it stays under 1 just above the plasmon, is looked for only where the plasmon lies under 5 eV.", "At 633 nm, by axis, ε is −4.5 + 28i at 17° from c, 2.9 + 29i along b and 9.7 + 23i at 31° from a. Depending on the polarisation, the reflectance runs from 51 to 62%, a contrast of 10 points by the unrounded values.", "The absorption of a small sphere of it in water has no strong, clear peak between 0.5 and 5 eV, but rises to 44 μm² per μm³ by 5 eV. The sphere's plasmon needs ε₁ near −3.5 and a small ε₂.", "From 1.59 eV to 3.44 eV, ε₁ is negative for one polarisation and positive for another, and that is the widest of several such stretches. But to count as hyperbolic it has to be larger in size than ε₂ in both, and no such range is 0.05 eV wide. Within that stretch it comes nearest at 2.12 eV, where ε is −4.7 + 23i at 14° from c and 9.4 + 23i at 28° from a.", "The remaining notes are on the crystal's structure and ground state.", "Learned potentials relaxed some other structures of this formula and put them higher, and DFT didn't calculate them, so one may still be lower."]}, "run_times": {"this_property": ["r²SCAN single point with independent-particle optics (14 atoms, 288 k-points, 187 bands, k·p interpolation between the k-points): 88 s on 16 vCPUs (AMD EPYC)."]}}